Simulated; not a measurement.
{"formula": "Co2Ni7Pt2", "space_group": "C2/m", "property": "magnetocrystalline anisotropy and orbital moments", "method": {"name": "r²SCAN with spin–orbit coupling, in the projected form, by second variation, summed by tetrahedra, without the spins' canting", "program": "dft", "known_error": "On 20 ferromagnetic metals in our tests, given their measured structures and orders, it had the measured easy direction for 16 and the anisotropy constant within a factor of two for 10, but another order can reverse its sign. r²SCAN has no unique form for spins that can tilt. On 60 random magnets with small cells, in the DFT code but with smearing, older PAW data and coarser k-meshes, the spin–orbit part in its multicollinear form, which we trust less, differed from the projected form's by a median of 21%, and had the other sign for 6."}, "notes": ["The anisotropy field is 2K/M, the magnetic hardness is √(K/μ₀M²), and the bound on the energy product is for a coercivity as large as that field.", "The anisotropy is for 0 K, and includes the dipolar energy. We haven't tested the orbital moments against measurements.", "An element's sites are numbered as they come in the structure.", "The remaining notes are on the crystal's structure and ground state.", "r²SCAN puts the magnetic metals Cr, Fe and Co too low in energy beside many of their compounds, so one that has been made can seem unstable, most of all where that element is among its competing phases.", "r²SCAN can give a metal moments that are too large, or that the real one lacks, and can choose the wrong order."], "caution": "Some of these results are doubtful; see the notes after them.", "structure": {"cell": {"a": 7.929, "b": 3.604, "c": 9.238, "beta": 105.84}, "sites": [["Co", "4i", 0.3608, 0, 0.5408], ["Ni", "2a", 0, 0, 0], ["Ni", "4i", 0.0895, 0, 0.6278], ["Ni", "4i", 0.1801, 0, 0.2846], ["Ni", "4i", 0.4601, 0, 0.1971], ["Pt", "4i", 0.2722, 0, 0.899]], "relaxed_in": "r²SCAN", "starting_structure": "a calculated one from the Alexandria database"}, "values": {"anisotropy_constant_MJ_per_m3": 0.35, "anisotropy_energy_meV_per_magnetic_atom": 0.03, "easy_axis": "[1 0 −0.57]", "hard_axis": "b", "direction_is_clear_of_the_k_point_error": true, "anisotropy_field_T": 0.97, "magnetic_hardness_parameter": 0.74, "bound_on_the_energy_product_kJ_per_m3": 159, "spin_magnetisation_T": 0.9, "orbital_moments_μB": {"spins along [1 0 −0.57]": {"Co": 0.084, "Ni1": 0.018, "Ni2": 0.043, "Ni3": 0.041, "Ni4": 0.038, "Pt": 0.1}, "spins along [0.92 0 1]": {"Co": 0.078, "Ni1": 0.012, "Ni2": 0.061, "Ni3": 0.033, "Ni4": 0.048, "Pt": 0.097}}}, "ground_state": {"method": "r²SCAN", "program": "dft", "energy_above_hull_meV_per_atom": 35, "magnetic_order": "ferromagnetic"}, "notes_on_the_results": {"notes": ["Spin–orbit coupling is added to the collinear state by second variation. In r²SCAN the spin moments within atomic spheres are Co 2.04, Ni1 0.80, Ni2 0.83, Ni3 0.82, Ni4 0.86, Pt 0.33 μB. The magnetic atoms are taken to be those of Co, Ni1, Ni2, Ni3 and Ni4.", "The easiest direction is [1 0 −0.57]. Spins along [0.92 0 1] cost 0.0305 meV per magnetic atom more, and along b, the hardest, 0.2099. The barrier between the first two is K = 0.346 MJ/m³, to within about 0.063 from the k-points and how they are summed.", "In meV per magnetic atom, the energy along [0.92 0 1] less that along [1 0 −0.57] is made of +0.0390 from spin–orbit coupling in second variation with smearing, −0.0112 from removing the smearing and +0.0026 from the dipolar fields between the atoms (without a sample's shape). Half the change in each element's spin–orbit energy is Co −0.0077, Ni −0.1355, Pt +0.1407. That splits what two elements cause together equally between them, and would add up to the first part if second order were exact. Here the shares add up to −0.0025, which is far from it, so they are at best a rough guide to which element causes the anisotropy.", "Orbital moments are means over a site's atoms, projected on orthogonalised (Löwdin) atomic orbitals, in second variation, and positive where parallel to the atom's spin.", "The elements' parts nearly cancel, so second variation may be far off a self-consistent result.", "The dipolar part is summed over the spin density of the run without spin–orbit coupling. It leaves out each atom's field on itself, taking an atom to be all the points that lie nearest to it.", "In its projected form, r²SCAN sees the spin density only along the direction that is being tested, so a tilt of the spins away from that direction has no exchange field. Symmetry lets the spins cant when they lie along some of these directions. The projected form leaves out the energy of that canting, which can exceed the whole anisotropy, and reverse its sign.", "The finest k-mesh has 10,800 points. The directions' energies are summed on it by tetrahedra, which have no smearing but converge more slowly with the k-mesh. The density, the spin and orbital moments and the elements' shares have a Gaussian smearing of 0.1 eV. The PAW data and the cutoff, of 627 eV, are the defaults of the DFT code."]}, "run_times": {"this_property": ["r²SCAN single point (11 atoms, 400 k-points, spin-polarised): 57 s on 8 vCPUs (Intel Xeon).", "NumPy and SciPy, dipolar sum over the spin density: 4 s on 8 vCPUs (Intel Xeon).", "r²SCAN single point with force-theorem magnetic anisotropy, continued from the converged state, 2 runs (11 atoms, 400 k-points, spin-polarised): 8.3 min (3,200-point k-mesh for the non-self-consistent bands) and 22 min (10,800-point k-mesh for the non-self-consistent bands) on 8 vCPUs (Intel Xeon).", "Together these used 4.1 vCPU-hours."]}}